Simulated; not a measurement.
{"formula": "FeNi", "space_group": "P4/mmm", "property": "band gap", "method": {"name": "HSE06, without phonons or spin–orbit coupling", "program": "dft", "known_error": "In our tests HSE06 closed several narrow gaps, of up to 0.3 eV, and an optical one of 0.75 eV. A zero can also be false where the real crystal has a lower symmetry."}, "notes": ["The remaining notes are on the crystal's structure and ground state.", "r²SCAN can give a metal moments that are too large, or that the real one lacks, and can choose the wrong order."], "structure": {"cell": {"a": 2.513, "c": 3.533}, "sites": [["Fe", "1a", 0, 0, 0], ["Ni", "1d", 0.5, 0.5, 0.5]], "relaxed_in": "r²SCAN", "starting_structure": "a measured one from the Crystallography Open Database"}, "values": {"band_gap_eV": 0.0}, "ground_state": {"method": "r²SCAN", "program": "dft", "energy_above_hull_meV_per_atom": 0, "band_gap_eV": 0.0, "magnetic_order": "ferromagnetic"}, "notes_on_the_results": {"notes": ["Neither spin has a gap at the Fermi level in HSE06."]}, "run_times": {"this_property": ["HSE06 single point with band energies (2 atoms, 864 k-points, bands at 6 k-points, spin-polarised): 51 s on 16 vCPUs (AMD EPYC).", "HSE06 single point (2 atoms, 864 k-points, spin-polarised): 25 s on 16 vCPUs (Intel Xeon).", "Together these used 20 vCPU-minutes."]}}